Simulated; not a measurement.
{"formula": "Cu3Mn2F12·12H2O", "space_group": "P-1", "property": "surface energy and band edges", "of": {"face": "(1 0 0)", "terminations": ["F, with H at 0.18 Å, H (out of 3 H) at 0.55 Å and F at 1.07 Å beneath it as cut", "2 H (out of 3 H), with H at 0.10 Å, HO2 at 0.65 Å, F at 0.87 Å, H at 0.96 Å, FH at 1.74 Å, FO at 1.91 Å, H at 2.12 Å, H at 2.25 Å, O at 2.35 Å, Cu2Mn at 2.48 Å, O at 2.62 Å, H at 2.72 Å, H at 2.85 Å, FO at 3.05 Å, FH at 3.23 Å, H at 4.00 Å, F at 4.09 Å, HO2 at 4.31 Å, F at 4.49 Å, H at 4.67 Å, H at 4.86 Å, 3 H at 4.99 Å and F at 5.55 Å beneath it as cut"]}, "method": {"name": "r²SCAN+U (U = 1.7 eV on Mn) on a slab", "program": "dft"}, "notes": ["The cut isn't flat, but goes round some atoms.", "The slab's two sides differ, so its energy and stress are their means, and any pair of numbers is in the order of the terminations.", "With a U, the d or f electrons at a face may have several states, and no other was sought.", "The slab is bare and stoichiometric. A learned potential (PET-OMat) chose its cut.", "The remaining notes are on the crystal's structure and ground state.", "r²SCAN+U can choose the wrong magnetic order, or give one to a crystal that really has none."], "caution": "Some of these results are doubtful; see the notes after them.", "values": {"mean_surface_energy_J_per_m2": null, "ionisation_energy_eV": null, "electron_affinity_eV": null}, "structure": {"cell": {"a": 7.455, "b": 7.535, "c": 8.091, "alpha": 89.66, "beta": 88.44, "gamma": 86.76}, "sites": [["Cu", "1a", 0, 0, 0], ["Cu", "1e", 0.5, 0.5, 0], ["Cu", "1f", 0.5, 0, 0.5], ["Mn", "1d", 0.5, 0, 0], ["Mn", "1g", 0, 0.5, 0.5], ["O", "2i", 0.0341, 0.2321, 0.1033], ["O", "2i", 0.0749, 0.0995, 0.7856], ["O", "2i", 0.2481, 0.966, 0.4496], ["O", "2i", 0.2561, 0.5142, 0.9071], ["O", "2i", 0.425, 0.5964, 0.2144], ["O", "2i", 0.4815, 0.2431, 0.4144], ["H", "2i", 0.0168, 0.2153, 0.7585], ["H", "2i", 0.022, 0.2261, 0.2272], ["H", "2i", 0.1571, 0.2657, 0.0802], ["H", "2i", 0.2067, 0.1098, 0.7755], ["H", "2i", 0.1649, 0.0712, 0.4392], ["H", "2i", 0.1801, 0.8796, 0.5126], ["H", "2i", 0.1677, 0.6118, 0.9316], ["H", "2i", 0.2573, 0.499, 0.7868], ["H", "2i", 0.2957, 0.6013, 0.2433], ["H", "2i", 0.3968, 0.3269, 0.4724], ["H", "2i", 0.4506, 0.2452, 0.2968], ["H", "2i", 0.4687, 0.7168, 0.2278], ["F", "2i", 0.0039, 0.235, 0.4128], ["F", "2i", 0.0873, 0.582, 0.2941], ["F", "2i", 0.2305, 0.4553, 0.5755], ["F", "2i", 0.2834, 0.902, 0.0274], ["F", "2i", 0.4029, 0.2217, 0.1009], ["F", "2i", 0.4218, 0.1033, 0.7707]], "relaxed_in": "r²SCAN+U (U = 1.7 eV on Mn)", "starting_structure": "a measured one from the Crystallography Open Database", "slab": {"atoms": 159, "thickness_A": 22.3, "surface_cell": {"a": 7.54, "b": 8.09, "gamma": 89.7}}}, "ground_state": {"method": "r²SCAN+U", "program": "dft", "energy_above_hull_meV_per_atom": 0, "magnetic_order": "ferrimagnetic", "kind_of_order_is_decided_in_this_method": false}, "notes_on_the_results": {"notes": ["As cut, the slab has an electric field inside, from a polar cut or from charge that passes between its sides, and it wasn't relaxed. Another termination of this face needn't have one. Such a field tilts a slab's levels, and makes its energy depend on its thickness. So its figures are unreliable, and none is given as a value.", "The cut breaks 1.6 Cu–F (2.21 Å) bonds per nm², besides 6.6 H–F (1.60 to 1.76 Å) contacts and 4.9 H···F (1.69 to 1.86 Å) and 1.6 H···O (1.88 Å) hydrogen bonds, for the two new faces together.", "The remaining notes are on the crystal's structure and ground state.", "The magnetic order is undecided, since the lowest states are too close to rank with confidence.", "The gap depends on the order: in r²SCAN+U and on the same k-points, another state, with opposed spins and no net moment, has a gap that is 0.10 eV wider.", "The crystal has moments on Cu, which has no U, and in our tests on such compounds the gap in r²SCAN+U was typically a third of HSE06's."], "on_the_method": {"known_error": "None applies, since it gives no value."}}, "run_times": {"this_property": ["The learned potential PET-OMat, first guess at the structure, which DFT may not use (53 atoms): 20 s on 4 vCPUs (AMD EPYC).", "The learned potential PET-OMat, screening and relaxations of candidate slabs, 8 runs: from 10 s (at most 96 atoms) to 20 min (at most 200 atoms, 12 faces) on 16 vCPUs (AMD EPYC), summing to 40 min.", "r²SCAN+U single point, 34 runs (spin-polarised): from 25 s (53 atoms, 3×3×3 k-mesh) to 42 min (159 atoms, 64 k-points, cell with vacuum) on 16 vCPUs, summing to 4.6 h.", "r²SCAN+U relaxation in a fixed cell, 15 runs (spin-polarised): from 39 s (53 atoms, 30 k-points, 7 steps) to 24 min (159 atoms, 25 k-points, cell with vacuum, 10 steps) on 16 vCPUs, summing to 94 min.", "r²SCAN+U relaxation in a fixed cell (53 atoms, 576 k-points, spin-polarised, 7 steps): 10 min on 32 vCPUs (Intel Xeon).", "r²SCAN+U single point with band energies, 4 runs (spin-polarised): from 13 s (53 atoms, 16 k-points, bands at 1 k-point) to 9.8 min (159 atoms, 64 k-points, bands at 20 k-points, cell with vacuum) on 16 vCPUs (AMD EPYC), summing to 20 min.", "HSE06 single point with band energies (53 atoms, 16 k-points, bands at 1 k-point, spin-polarised): 1.9 min on 16 vCPUs (AMD EPYC).", "HSE06 single point, 2 runs (106 atoms, 6 k-points, spin-polarised, cell with vacuum): 82 to 86 min each on 32 vCPUs (Intel Xeon).", "Together these used 210 vCPU-hours.", "These runs were for 8 cuts of its faces together."]}}